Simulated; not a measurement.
{"formula": "Bi4Cu4S9", "space_group": "Pnma", "property": "point defect", "of": {"defect": "N on S's site", "site": ["S", "4c", 0.1899, 0.25, 0.2473]}, "method": {"name": "HSE06 supercell at one k-point, with the atoms held where r²SCAN left them after a search in PBEsol, and corrected for its size", "program": "VASP 6.6.1, with our DFT code for the band gap and the permittivities, and pydefect 0.10.1 for the correction"}, "notes": ["Only the nearest neighbours are listed, so longer bonds may be left out.", "The remaining notes are on the crystal's structure and ground state.", "The ground state's band edges weren't searched for again with spin–orbit coupling, so its gap with that may be too wide. The ground state's two gaps alone don't show whether spin–orbit coupling has inverted the bands.", "r²SCAN puts Cu's and Ag's filled d levels too high, so such a compound's gap is typically 0.6 to 1.1 eV too narrow, and can close.", "With spin–orbit coupling a gap in r²SCAN is usually too narrow, unless the bands are inverted, so it needn't be nearer the real one than the gap without."], "caution": "Some of these results are doubtful; see the notes after them.", "structure": {"cell": {"a": 31.896, "b": 3.924, "c": 11.616}, "sites": [["Bi", "4c", 0.0275, 0.25, 0.1302], ["Bi", "4c", 0.2205, 0.25, 0.8524], ["Bi", "4c", 0.3918, 0.25, 0.2644], ["Bi", "4c", 0.4097, 0.25, 0.896], ["Cu", "4c", 0.0153, 0.25, 0.5816], ["Cu", "4c", 0.1362, 0.25, 0.1122], ["Cu", "4c", 0.1947, 0.25, 0.5657], ["Cu", "4c", 0.3053, 0.25, 0.6575], ["S", "4c", 0.0203, 0.25, 0.3691], ["S", "4c", 0.0303, 0.25, 0.8842], ["S", "4c", 0.0857, 0.25, 0.6089], ["S", "4c", 0.1435, 0.25, 0.9195], ["S", "4c", 0.154, 0.25, 0.4027], ["S", "4c", 0.1899, 0.25, 0.2473], ["S", "4c", 0.2628, 0.25, 0.5068], ["S", "4c", 0.3165, 0.25, 0.1733], ["S", "4c", 0.4023, 0.25, 0.6683]], "relaxed_in": "r²SCAN", "starting_structure": "a measured one from the Crystallography Open Database"}, "values": {"host_band_gap_eV": 1.55, "stable_charges": null, "transition_levels": [{"charges": "+1/-1", "above_valence_band_eV": null, "below_conduction_band_eV": null}]}, "ground_state": {"method": "r²SCAN", "program": "our DFT code", "energy_above_hull_meV_per_atom": 17, "magnetic_order": "none"}, "notes_on_the_results": {"notes": ["Charges from +3 to −1 were calculated, in a supercell of 204 atoms whose images lie 11.6 Å apart. There, at one mean-value k-point, away from Γ, VASP relaxed 17 defect structures with PBEsol, and then, with r²SCAN, the best at each charge that the defect held. A relaxation stops, often at its first step in the second functional, once it is predicted to gain under 4 meV more in the first or 8 meV in the second, and that gain is counted. One that runs out of steps may have up to 50 meV left. The size correction (after Kumagai and Oba) uses a static permittivity of 22 to 103 by axis. Of three sites it is on the one that is lowest at a charge of −1, by 0.18 and 0.48 eV in PBEsol. Its other charges were started only there, and on another site its levels may differ. Of the nine sites that S has, only three were calculated.", "VASP then ran HSE06 on two of the defect's structures and on the perfect cell, with the atoms held. Those are the states that were stable in r²SCAN or might become so, and the hybrid hasn't tested any other charge. The valence-band top is the perfect cell's highest level, moved by r²SCAN's step from its k-point to the true top, and the gap of 1.5 eV is HSE06's by our DFT code. These values leave out spin–orbit coupling, which narrows the ground state's gap by 0.48 eV.", "As the Fermi level rises through the gap, the defect's charge seems to go from +1 to −1. (+1/−1) isn't settled: at a charge of 0, the search for a trapped hole found only one that has at most a quarter of its orbital on any one atom, and whose depth this method can't give. Whatever that state's energy, the charges +1 and −1 cross 0.01 eV above the valence-band top and 1.54 eV below the conduction-band bottom, so the acceptor level is at least that deep. The charge of +1 may not be stable at all, since the state at a charge of 0 may lie lower.", "Counting from the valence-band top, the study from r²SCAN's energies, in the same gap, has (+1/−1) unsettled at 0.02 eV. Not all of that study's levels are settled.", "At a charge of −1, it has 1 S at 1.68 Å and 3 Cu at 1.94 to 2.03 Å, where S had 1 S at 2.14 Å and 3 Cu at 2.23 to 2.32 Å, and lies 0.3 Å off the site. At a charge of +1, it has 2 S at 1.71 to 1.82 Å and 2 Cu at 1.97 Å, where S had 1 S at 2.14 Å and 3 Cu at 2.23 to 2.32 Å (of which 1 Cu is now 3.53 Å away), and lies 1.7 Å off the site, and one S atom has moved 0.8 Å off its site.", "At a charge of −1, HSE06 leaves a force of 0.9 eV/Å, net of any in the perfect cell, on an atom, so that state might gain up to some tenths of an eV by relaxing.", "The remaining notes are on the crystal's structure and ground state.", "Learned potentials relaxed some other structures of this formula and put them higher, and DFT didn't calculate them, so one may still be lower."], "on_the_method": {"known_error": "Only two deep acceptors' levels were checked, which were 0.06 and 0.13 eV deeper than measured."}}, "run_times": {"this_property": ["Our DFT code, r²SCAN single point (68 atoms, 10 k-points): 23 s on 16 vCPUs (AMD EPYC).", "Our DFT code, HSE06 single point with band energies (68 atoms, 6 k-points, bands at 3 k-points): 16 min on 32 vCPUs (Intel Xeon).", "Our DFT code, r²SCAN single point with band energies (68 atoms, 16 k-points, bands at 4 k-points): 26 s on 16 vCPUs (AMD EPYC).", "Our DFT code, r²SCAN DFPT Γ-point phonons, permittivity and Born charges with their ground state (68 atoms, 20 k-points, 88-point k-mesh for the density and further k-points of its own for the field's response): 23 min on 32 vCPUs (AMD EPYC).", "pydefect, finite-size charge corrections, 39 runs: 3 to 19 s each on 4 vCPUs, summing to 3.5 min.", "Its runs, timed or not, include those on the perfect crystal, and the semilocal search for the defect's structures."]}}